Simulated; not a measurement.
{"formula": "CrB2", "space_group": "P6/mmm", "property": "the elastic constants, and the bulk, shear and Young's moduli", "method": {"name": "small strains, starting from the crystal as relaxed in rev-vdW-DF2", "program": "VASP 6.6.1", "run_in": "rev-vdW-DF2", "as_run": ["VASP strained the relaxed crystal, in rev-vdW-DF2."], "in_general": "The cell is strained slightly along each independent direction, its atoms are relaxed, and the elastic constants are read from the stresses, in the ground state's own method and magnetic order. The moduli are Hill's means for a dense polycrystal at 0 K. They say how a perfect crystal gives at first, and nothing of when it yields or breaks. Our DFT code, VASP or ABINIT gives the forces and stresses, and our own scripts fit the constants to them. Outside our DFT code they also relax the atoms, and they correct VASP's stress for its cutoff."}, "notes": ["VASP strained the relaxed crystal, in rev-vdW-DF2."], "structure": {"cell": {"a": 2.949, "c": 3.038}, "sites": [["Cr", "1a", 0, 0, 0], ["B", "2d", "1/3", "2/3", 0.5]], "relaxed_in": "rev-vdW-DF2", "starting_structure": "a measured one from the Crystallography Open Database"}, "values": {"bulk_modulus_in_GPa": 263, "shear_modulus_in_GPa": 191, "Young's_modulus_in_GPa": 462}, "notes_on_the_results": {"notes": ["Elastic constants in GPa (atoms relaxed under strains of about 2%, x along a and y in the plane of a and b, averaged over magnetic domains): C₁₁ = 614, C₁₂ = 142, C₁₃ = 111, C₃₃ = 443, C₄₄ = 153.", "A polycrystal, by Hill's mean: bulk modulus 263 GPa, shear modulus 191 GPa, Young's modulus 462 GPa, Poisson's ratio 0.21."]}, "run_times": {"this_calculation": ["The learned potential PET-OMat, finite-difference Hessian to precondition DFT's relaxation, 7 runs (12 atoms): 8 to 10 s each on 4 vCPUs (AMD EPYC), summing to 59 s.", "VASP, rev-vdW-DF2 relaxation in a fixed cell for the elastic constants, 7 runs (12 atoms, 2,090 k-points, spin-polarised): from 13 min (2 steps) to 61 min (3 steps) on 16 vCPUs, summing to 4.8 h.", "Together these used 76 vCPU-hours."]}}